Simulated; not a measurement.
{"material": "amorphous SiO₂/largely crystalline HfO₂ with an oxide layer of 50% Mg and 50% Po, at 10.9×10¹⁴ cations/cm²", "family": "thinner and thicker dipole layers between amorphous silica and largely crystalline hafnia", "design": {"dopant": "Mg", "codopant": "Po", "share": 50, "cations": 12}, "added_cations_1e14_per_cm2": {"Mg": 5.44, "Po": 5.44}, "method": "Learned potentials made this structure. NEP89 quenched the two films, and PET-MAD relaxed them, and then, with every mass set to 25 u, melted the middle of the stack at 5000 K, held it at 3200 K for 4.5 ps, cooled it to 1400 K in 9 ps and then to 100 K, and relaxed it. r²SCAN at 500 eV (PAW, Γ point, dipole correction) then relaxed it for up to 12 steps, towards 0.12 eV/Å. Atoms tagged 0 stayed where the potentials put them, and those tagged 2 moved as one body. The undoped stacks' and crystalline oxides' values were calculated beforehand in the DFT code, with the same PAW files. A threshold shift is the vacuum step of a blank, which is the same stack with a layer of HfO₂, less this stack's. The blank's layer has as many cations as this one. What HSE06 adds to the blank is taken from a blank with eight. No cell was tested for whether bonds still join the silica to the hafnia.", "check_against_measurements": "At this dose the method failed its check. With La, Al and Y, mean shifts from the blank were 0.37 V off, where predicting no shift gives 0.29, though the three came out in the measured order. From the stack with no layer, which wasn't the check's zero, they were 0.20 V off. The measured values were interpolated or scaled from other doses, and the other elements and quantities are unchecked at this one. Measured with Mg alone, in other stacks: −0.2 V (Ritzenthaler et al., ICICDT 2015) and −0.5 V (Sato et al., VLSI Symposium 2008), both at unknown doses. No measured shift was compared for Po.", "limits": "There is no silicon channel, gate metal or fixed charge, and the layer was put at the interface by hand. The potentials have no explicit long-range electrostatics. PET-MAD's energies favour large dipoles more than r²SCAN's do, so it probably exaggerates differences between layers. The slab's free faces can set its gap. The melt's height is fixed by an assumed volume for each oxide, which the added thickness mostly repeats.", "note": "This is one small glass. Its step scatters from glass to glass by 0.6 to 1.2 V, depending on the layer, so only the mean of many is a prediction. A state's shares are as the DFT code divides it among the atoms, and another division would give other shares.", "zero_of_the_shifts": "The blank only adds HfO₂ to HfO₂, which should shift nothing, yet its vacuum step lies 0.41 ± 0.05 V from that of the stack with no layer, for an unknown cause. So the zero of these shifts is unsure by about that much, and those from the blank were mostly more negative than the measured ones.", "threshold_shift_of_all_cells_V": {"mean": -0.661, "standard_error": 0.072, "cells": 127, "mean_from_the_stack_with_no_layer": -0.252}, "r2SCAN": {"vacuum_step_hafnia_less_silica_eV": -0.868, "slab_gap_eV": 2.684, "highest_filled_state_shares": {"O": 0.95, "Si": 0.0, "Hf": 0.05, "Mg": 0.0, "Po": 0.0}, "lowest_empty_state_shares": {"O": 0.46, "Si": 0.02, "Hf": 0.0, "Mg": 0.01, "Po": 0.51}, "threshold_shift_V": -0.49, "largest_force_left_eV_per_angstrom": 0.179, "dopants": {"Mg": {"effective_coordination_number": 4.45, "oxygen_bond_angstrom": 2.025, "share_of_its_oxygens_on_Si": 0.29, "share_of_its_oxygens_on_Hf": 0.46}, "Po": {"effective_coordination_number": 3.5, "oxygen_bond_angstrom": 2.067, "share_of_its_oxygens_on_Si": 0.3, "share_of_its_oxygens_on_Hf": 0.4}}, "Si_O_Si_bridges": 43, "oxygens_on_one_Si": 10, "O_O_bonds": 0}, "structure_from_the_learned_potentials": {"cell_angstrom": [10.5, 10.5, 30.0], "elements": "O Si O Si O O O Si Si Si Si O O O O O O O Si O O O O O O O O Si Si O O O Si Si Si Si O O O O O Si O Si Si O O Si O O O Si Si Si O O Si O O O O O O O O O O Si Si O O Si O O O O Hf O Hf O Hf O O O O O O O Hf O O O O Hf O Hf Hf Hf Hf Hf O O O O O O O O Hf Hf O O O O O O O O Hf Hf O O Hf O Hf O O Hf O Hf O Hf O O Hf O Hf O Hf Hf O Hf O O O O O O Mg Po Mg Po Mg O O O O Po O Po Mg O O O Po Mg O O O O O Mg Po O", "tags": "111000110111011110001100110111010010110011110001111000000001000001000001122112111111121221121221221122221211112111222112122222222112112122121122111111111111111111111111111111", "positions_angstrom": [[6.823, 5.956, 12.979], [4.188, 0.497, 11.847], [7.05, 2.699, 10.094], [8.991, 2.382, 6.446], [5.299, 9.043, 7.345], [9.316, 6.219, 5.36], [4.183, 0.582, 13.519], [9.604, 1.45, 11.239], [4.609, 7.704, 7.928], [4.161, 5.254, 11.375], [6.172, 2.815, 11.441], [1.756, 9.746, 9.715], [9.418, 9.768, 7.708], [0.253, 0.334, 11.505], [7.45, 5.773, 10.376], [4.391, 6.77, 11.871], [3.917, 5.422, 9.782], [3.86, 3.095, 8.234], [1.38, 1.75, 6.805], [6.755, 5.609, 5.353], [3.191, 4.546, 12.433], [4.708, 7.863, 9.512], [10.026, 8.776, 5.359], [5.055, 3.831, 6.094], [6.667, 3.046, 13.01], [8.786, 0.841, 9.955], [8.08, 2.36, 7.8], [5.012, 8.053, 11.07], [0.35, 4.365, 10.441], [6.087, 1.383, 15.398], [10.437, 7.407, 7.558], [10.227, 2.884, 10.783], [5.292, 5.45, 6.026], [2.692, 6.386, 6.377], [2.522, 0.625, 9.458], [8.342, 5.941, 8.986], [6.589, 8.042, 11.404], [9.801, 5.293, 9.567], [0.071, 2.704, 6.718], [8.96, 0.892, 5.742], [1.774, 4.099, 9.648], [5.382, 0.153, 14.654], [0.626, 5.084, 11.884], [0.732, 9.386, 10.927], [9.948, 10.167, 6.209], [8.339, 5.241, 7.545], [8.464, 3.611, 5.527], [7.609, 1.511, 9.094], [8.726, 1.466, 12.574], [1.211, 8.499, 12.142], [5.479, 1.361, 11.466], [4.161, 2.634, 6.711], [5.199, 0.071, 7.86], [8.218, 5.172, 5.926], [0.951, 0.298, 6.207], [2.693, 2.35, 6.04], [10.4, 7.28, 5.927], [2.547, 5.174, 7.47], [3.906, 0.121, 8.838], [10.11, 8.597, 10.052], [8.208, 7.57, 8.827], [5.4, 6.366, 7.393], [3.919, 6.022, 5.343], [6.625, 0.3, 8.568], [1.715, 1.569, 8.368], [2.949, 1.153, 10.997], [4.995, 1.237, 6.734], [9.597, 8.398, 8.558], [3.162, 4.442, 8.798], [3.12, 7.67, 7.271], [1.366, 6.71, 5.525], [7.55, 6.756, 11.71], [2.752, 3.463, 18.102], [1.752, 9.681, 24.653], [1.753, 6.184, 24.657], [8.697, 0.616, 15.316], [3.853, 4.487, 20.545], [1.751, 2.681, 24.653], [6.563, 9.528, 19.39], [10.036, 6.191, 20.875], [3.953, 0.904, 20.519], [2.592, 5.957, 21.114], [2.752, 2.738, 20.717], [5.309, 6.126, 20.954], [7.555, 7.605, 19.344], [4.158, 4.434, 22.644], [3.574, 4.561, 15.192], [9.407, 4.439, 22.642], [2.903, 7.932, 24.229], [1.912, 7.838, 18.918], [0.116, 9.654, 20.933], [9.411, 7.931, 22.644], [1.194, 6.332, 14.292], [2.9, 0.932, 24.226], [6.678, 0.934, 22.84], [3.58, 5.163, 17.176], [0.317, 9.682, 23.124], [5.568, 6.183, 23.128], [3.491, 7.578, 20.412], [9.292, 8.027, 20.423], [9.404, 0.938, 22.641], [1.432, 4.434, 22.839], [9.444, 9.686, 24.592], [9.442, 2.686, 24.593], [5.542, 6.185, 16.967], [9.445, 6.183, 24.599], [5.387, 9.974, 20.982], [8.076, 3.982, 14.928], [1.269, 9.791, 19.17], [9.231, 4.344, 20.562], [6.682, 4.435, 22.838], [7.651, 0.815, 18.973], [0.011, 1.004, 19.014], [5.02, 8.146, 18.995], [4.154, 0.933, 22.643], [7.004, 6.183, 24.656], [4.194, 9.684, 24.601], [1.64, 9.69, 16.982], [6.621, 2.722, 19.342], [8.149, 0.934, 24.225], [2.812, 9.588, 20.551], [4.194, 6.181, 24.597], [8.154, 7.932, 24.228], [1.437, 7.933, 22.837], [2.9, 4.431, 24.227], [7.001, 2.685, 24.654], [6.684, 7.932, 22.839], [5.564, 2.684, 23.127], [7.003, 9.682, 24.654], [9.123, 0.882, 20.505], [8.574, 5.977, 17.316], [5.565, 9.682, 23.128], [0.096, 2.714, 21.013], [8.069, 9.639, 20.809], [0.315, 2.684, 23.124], [5.138, 1.182, 18.802], [8.152, 4.434, 24.227], [1.429, 0.933, 22.837], [1.312, 2.604, 19.3], [0.317, 6.184, 23.128], [5.312, 2.688, 20.992], [6.061, 6.102, 18.975], [4.159, 7.939, 22.646], [4.191, 2.683, 24.596], [2.524, 0.936, 18.895], [3.194, 7.234, 16.54], [2.7, 1.632, 15.881], [4.349, 9.428, 11.562], [7.439, 0.765, 16.905], [8.596, 9.526, 14.009], [7.949, 2.083, 14.197], [1.86, 4.5, 13.963], [0.282, 6.882, 12.559], [6.46, 9.612, 14.026], [9.948, 8.599, 18.578], [1.475, 5.342, 17.103], [5.324, 4.154, 11.305], [9.247, 4.187, 16.899], [7.741, 2.925, 17.487], [2.343, 10.352, 15.216], [8.394, 8.006, 17.312], [8.068, 2.583, 20.78], [10.21, 3.91, 18.809], [8.914, 7.268, 12.326], [6.251, 4.652, 14.342], [4.976, 8.195, 16.946], [5.215, 4.104, 18.709], [3.811, 5.992, 19.017], [4.358, 9.798, 15.69], [9.023, 8.261, 15.449], [6.798, 9.322, 17.304], [3.729, 1.82, 17.553], [1.216, 7.327, 16.956], [7.497, 4.756, 19.663]]}, "structure_after_r2SCAN": {"cell_angstrom": [10.5, 10.5, 30.0], "elements": "O Si O Si O O O Si Si Si Si O O O O O O O Si O O O O O O O O Si Si O O O Si Si Si Si O O O O O Si O Si Si O O Si O O O Si Si Si O O Si O O O O O O O O O O Si Si O O Si O O O O Hf O Hf O Hf O O O O O O O Hf O O O O Hf O Hf Hf Hf Hf Hf O O O O O O O O Hf Hf O O O O O O O O Hf Hf O O Hf O Hf O O Hf O Hf O Hf O O Hf O Hf O Hf Hf O Hf O O O O O O Mg Po Mg Po Mg O O O O Po O Po Mg O O O Po Mg O O O O O Mg Po O", "tags": "111000110111011110001100110111010010110011110001111000000001000001000001122112111111121221121221221122221211112111222112122222222112112122121122111111111111111111111111111111", "positions_angstrom": [[6.832, 5.929, 12.925], [4.15, 0.489, 11.736], [7.088, 2.671, 10.091], [8.991, 2.382, 6.446], [5.299, 9.043, 7.345], [9.316, 6.219, 5.36], [4.106, 0.579, 13.383], [9.564, 1.451, 11.172], [4.609, 7.704, 7.928], [4.178, 5.263, 11.279], [6.108, 2.776, 11.37], [1.732, 9.753, 9.708], [9.418, 9.768, 7.708], [0.196, 0.329, 11.542], [7.394, 5.738, 10.313], [4.422, 6.758, 11.843], [3.904, 5.494, 9.704], [3.86, 3.095, 8.234], [1.38, 1.75, 6.805], [6.755, 5.609, 5.353], [3.114, 4.565, 12.23], [4.705, 7.878, 9.501], [10.026, 8.776, 5.359], [5.055, 3.831, 6.094], [6.382, 2.939, 12.97], [8.814, 0.793, 9.879], [8.08, 2.36, 7.8], [5.02, 8.054, 11.049], [0.334, 4.33, 10.393], [5.937, 1.118, 15.308], [10.437, 7.407, 7.558], [10.233, 2.839, 10.67], [5.292, 5.45, 6.026], [2.692, 6.386, 6.377], [2.51, 0.621, 9.429], [8.342, 5.941, 8.986], [6.601, 8.042, 11.355], [9.796, 5.308, 9.568], [0.071, 2.704, 6.718], [8.96, 0.892, 5.742], [1.774, 4.101, 9.635], [5.238, -0.045, 14.469], [0.549, 4.998, 11.866], [0.711, 9.411, 10.922], [9.948, 10.167, 6.209], [8.339, 5.241, 7.545], [8.464, 3.611, 5.527], [7.616, 1.495, 9.077], [8.61, 1.53, 12.433], [1.18, 8.535, 12.159], [5.426, 1.311, 11.259], [4.161, 2.634, 6.711], [5.199, 0.071, 7.86], [8.218, 5.172, 5.926], [0.951, 0.298, 6.207], [2.693, 2.35, 6.04], [10.4, 7.28, 5.927], [2.547, 5.174, 7.47], [3.906, 0.121, 8.838], [10.116, 8.59, 10.051], [8.208, 7.57, 8.827], [5.4, 6.366, 7.393], [3.919, 6.022, 5.343], [6.625, 0.3, 8.568], [1.715, 1.569, 8.368], [2.884, 1.162, 10.956], [4.995, 1.237, 6.734], [9.597, 8.398, 8.558], [3.162, 4.442, 8.798], [3.12, 7.67, 7.271], [1.366, 6.71, 5.525], [7.516, 6.706, 11.648], [2.711, 3.122, 17.875], [1.573, 9.221, 24.136], [1.574, 5.723, 24.14], [8.602, 0.401, 14.978], [3.653, 3.997, 20.026], [1.571, 2.22, 24.137], [6.424, 9.085, 18.916], [9.895, 5.744, 20.375], [3.784, 0.437, 20.019], [2.44, 5.482, 20.557], [2.562, 2.225, 20.32], [5.174, 5.654, 20.448], [7.444, 7.152, 18.809], [3.978, 3.973, 22.127], [3.725, 4.116, 14.785], [9.227, 3.978, 22.126], [2.724, 7.471, 23.712], [1.79, 7.354, 18.438], [-0.033, 9.202, 20.422], [9.231, 7.47, 22.127], [1.312, 6.305, 14.066], [2.72, 0.471, 23.709], [6.498, 0.473, 22.323], [3.547, 4.697, 16.756], [0.138, 9.221, 22.607], [5.388, 5.722, 22.611], [3.357, 7.132, 19.925], [9.162, 7.578, 19.926], [9.224, 0.477, 22.124], [1.253, 3.973, 22.322], [9.264, 9.225, 24.075], [9.262, 2.225, 24.076], [5.618, 5.843, 16.405], [9.266, 5.722, 24.082], [5.217, 9.511, 20.475], [7.924, 3.815, 14.754], [1.105, 9.323, 18.654], [9.104, 3.901, 20.058], [6.502, 3.974, 22.321], [7.482, 0.38, 18.536], [-0.153, 0.551, 18.511], [4.896, 7.709, 18.512], [3.974, 0.472, 22.126], [6.825, 5.722, 24.14], [4.015, 9.224, 24.084], [1.452, 9.149, 16.413], [6.482, 2.299, 18.825], [7.969, 0.473, 23.708], [2.653, 9.139, 20.03], [4.015, 5.72, 24.08], [7.974, 7.472, 23.711], [1.258, 7.472, 22.321], [2.72, 3.97, 23.711], [6.822, 2.224, 24.138], [6.505, 7.471, 22.322], [5.384, 2.224, 22.61], [6.824, 9.221, 24.137], [8.966, 0.443, 20.02], [8.91, 5.625, 16.793], [5.386, 9.221, 22.612], [-0.092, 2.223, 20.507], [7.92, 9.174, 20.313], [0.135, 2.223, 22.608], [4.99, 0.756, 18.341], [7.972, 3.973, 23.71], [1.249, 0.472, 22.32], [1.166, 2.125, 18.866], [0.137, 5.724, 22.611], [5.14, 2.314, 20.44], [5.966, 5.68, 18.53], [3.98, 7.478, 22.13], [4.012, 2.222, 24.079], [2.371, 0.49, 18.373], [3.156, 6.754, 16.135], [2.348, 1.293, 15.579], [4.298, 9.408, 11.512], [7.406, 0.357, 16.551], [8.429, 9.374, 13.652], [7.69, 1.934, 14.051], [1.851, 4.399, 13.784], [0.278, 6.847, 12.43], [6.314, 9.472, 13.765], [9.826, 8.189, 18.101], [1.488, 4.746, 16.259], [5.308, 4.138, 11.131], [9.298, 3.733, 16.448], [7.819, 2.503, 17.128], [2.179, 10.037, 14.788], [8.318, 7.589, 16.834], [7.916, 2.165, 20.265], [10.232, 3.566, 18.36], [8.917, 7.229, 12.165], [6.132, 4.66, 14.293], [4.878, 7.82, 16.482], [5.193, 3.685, 17.966], [3.761, 5.561, 18.525], [4.16, 9.524, 15.368], [8.932, 8.067, 15.007], [6.684, 8.914, 16.831], [3.613, 1.446, 17.11], [1.158, 6.824, 16.457], [7.388, 4.36, 19.156]]}, "run_times": ["melt and quench of 2 cells with the learned potential PET-MAD, 64 runs (174 atoms): 2,159 to 5,844 s each on 4 vCPUs (AMD EPYC, Intel Xeon).", "r²SCAN relaxation, 128 runs (174 atoms): 508 to 2,954 s each on 16 vCPUs (AMD EPYC, Intel Xeon).", "HSE06 single point, 4 runs (174 atoms): 959 to 1,443 s each on 16 vCPUs (AMD EPYC)."]}